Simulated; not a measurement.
{"formula": "SrLaAlO4", "space_group": "I4mm", "property": "dielectric response", "method": {"name": "r²SCAN perturbation theory, at 0 K", "program": "dft", "known_error": "In our tests against measurements, in r²SCAN, electronic permittivities of main-group and closed-shell compounds were typically 4% too high (65 crystals), and static ones under 20 were 4% off (85, mostly measured at room temperature)."}, "notes": ["The indices and the reflectance, at normal incidence, hold well below the gap and above the vibrations, and the polarisability is by Clausius and Mossotti's relation. A single permittivity is a mean over directions, and the single index and the reflectance follow from the mean electronic permittivity. The principal indices are listed lowest first, and the birefringence is their spread.", "Tensors have x along a and y in the plane of a and b, and a Born tensor is that of the atom at its site's listed position, with a row for each direction of the field. An element's sites are numbered in the structure's order.", "The listed frequencies are harmonic, at Γ and transverse, with each degenerate set given once. Stability away from Γ wasn't calculated.", "The static permittivity is for a cell that keeps its shape, so it leaves out any part from a piezoelectric strain.", "The remaining notes are on the crystal's structure and ground state.", "The gap in r²SCAN is typically 20 to 30% too narrow, by our tests."], "values": {"static_permittivity": 19.7, "electronic_permittivity": 4.01, "ionic_permittivity": 15.7, "refractive_index": 2.0, "principal_refractive_indices": [1.996, 1.996, 2.013], "birefringence": 0.017, "reflectance_below_the_gap": 0.111, "electronic_polarisability_Å3_per_formula_unit": 10.6, "static_permittivity_tensor": [[20.5, 0, 0], [0, 20.5, 0], [0, 0, 18.2]], "electronic_permittivity_tensor": [[3.98, 0, 0], [0, 3.98, 0], [0, 0, 4.05]], "born_charges_e": [{"site": "Sr", "mean": 2.51, "tensor": [[2.39, 0, 0], [0, 2.39, 0], [0, 0, 2.74]]}, {"site": "La", "mean": 4.06}, {"site": "Al", "mean": 3.01, "tensor": [[2.96, 0, 0], [0, 2.96, 0], [0, 0, 3.11]]}, {"site": "O1", "mean": -2.4, "tensor": [[-1.98, 0, 0], [0, -1.98, 0], [0, 0, -3.25]]}, {"site": "O2", "mean": -2.49, "tensor": [[-2.62, 0, 0], [0, -2.62, 0], [0, 0, -2.22]]}, {"site": "O3", "mean": -2.34, "tensor": [[-2.46, 0, 0], [0, -2.35, 0], [0, 0, -2.22]]}], "infrared_active_frequencies_cm-1": [123, 193, 226, 247, 298, 312, 317, 442, 469, 574, 659], "permittivity_that_each_adds": [1.39, 7.79, 0.02, 2.2, 0.0, 0.02, 2.41, 1.62, 0.06, 0.02, 0.17], "other_optical_frequencies_cm-1": [357], "highest_polar_longitudinal_frequency_cm-1": 714}, "measured": ["Measured on SrLaAlO4 (tetragonal, I4/mmm): electronic permittivity 4.2 (along c, infrared reflectance).", "Measured on SrLaAlO4 (alloy, I4/mmm): refractive index 1.9754 (in the basal plane, ellipsometry at 488 nm).", "Measured on SrLaAlO4 (alloy, I4/mmm): refractive index 1.996 (along c, ellipsometry at 488 nm).", "Measured on SrLaAlO4 (I4/mmm): refractive index 1.9865 (at 589 nm, greatest principal value).", "Measured on SrLaAlO4 (tetragonal, K2NiF4 type, I4/mmm): static permittivity 20.02 (one of two listed values).", "Measured on LaSrAlO4 (I4/mmm): static permittivity 17.1 (ceramic, microwave frequency (GHz)).", "Measured on SrLaAlO4 (tetragonal, K2NiF4 type, I4/mmm): static permittivity 16.7 (one of two listed values)."], "structure": {"cell": {"a": 3.766, "c": 12.512}, "sites": [["Sr", "2a", 0, 0, 0], ["La", "2a", 0, 0, 0.2838], ["Al", "2a", 0, 0, 0.6365], ["O", "2a", 0, 0, 0.4795], ["O", "2a", 0, 0, 0.8028], ["O", "4b", 0, 0.5, 0.1461]], "relaxed_in": "r²SCAN", "starting_structure": "a calculated one from the Materials Project"}, "ground_state": {"method": "r²SCAN", "program": "dft", "energy_above_hull_meV_per_atom": 5, "magnetic_order": "none"}, "notes_on_the_results": {"notes": ["Of the 15.7 that the ions add to the mean permittivity, 7.79 comes from the vibration at 193 cm⁻¹ (kinetic energy 60% O and 26% Sr), 2.41 from that at 317 cm⁻¹ (57% Al and 43% O) and 2.20 from that at 247 cm⁻¹ (52% O, 20% Al, 18% La and 10% Sr). The lowest vibration that adds 0.1 or more is at 123 cm⁻¹ (49% La and 46% Sr), and adds 1.39. The polar vibrations' mean frequency, weighted by what each adds and taken over inverse squares, is 206 cm⁻¹.", "The lowest optical vibration's kinetic energy is 49% La and 46% Sr, and the highest one's 89% O and 11% Al.", "The remaining notes are on the crystal's structure and ground state.", "The crystal lies 5 meV per atom above another structure of this formula, one from our own calculations in space group C2/m."]}, "run_times": {"this_property": ["r²SCAN DFPT Γ-point phonons, permittivity and Born charges with their ground state (7 atoms, 100 k-points, further k-points of its own for the field's response): 26 s on 4 vCPUs (AMD EPYC)."]}}